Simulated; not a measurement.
{"property": "capture of carriers at a defect's level", "host": "hexagonal La₂O₃", "formula": "La2O3", "space_group": "P-3m1", "defect": "Y on a site of La", "symbol": "Y_La", "level": "(+1/0)", "series": ["Capture at the levels of Y_La in hexagonal La₂O₃", "Capture at the (+1/0) level of Y_La in hexagonal La₂O₃, alone and with a neighbouring defect", "Capture at the (+1/0) level of defects on a site of La in hexagonal La₂O₃", "Capture at the (+1/0) level of Y on a cation's site, in several hosts"], "method": "Every value is calculated by DFT, and not measured, in our plane-wave PAW DFT code. Each is under its method's name: the screened hybrid HSE06; DD-r²SCAN, which is r²SCAN with a share of 1/ε∞ = 0.225 of unscreened exact exchange; the middle-range hybrid HISS; or plain r²SCAN, whose gap is too narrow. The cell has 120 sites, on r²SCAN's lattice, with one mean-value k-point and smooth cutoffs centred on 510 eV (HSE06 and HISS) and 540 eV (DD-r²SCAN and r²SCAN). Each charge's start came from a search of many sites, shapes and spins in r²SCAN and HSE06, on an earlier build. HSE06 relaxed those starts. To find two states that a downhill path joins, one charge's structure is then given the other charge and relaxed. Each method relaxed both states at those spins, and followed each along the line through the minima, with closed shells kept unpolarised. Lower electronic states were searched for at both minima's structures, and not at the other points. The points take a looser SCF tolerance than the default, which moved a test's energy by under 0.2 meV. Where the carrier leaves its orbital on the defect, the difference of the two curves is extended as a straight line. Levels have Kumagai and Oba's correction (Phys. Rev. B 89, 195205), and count from that method's own band edges. The ions beyond the cell are added, as a second vibration that a point charge displaces, to the relaxation energies, Huang–Rhys factors, light, barriers and cross-sections. Cross-sections follow Alkauskas, Yan and Van de Walle (Phys. Rev. B 90, 075202), on each method's anharmonic curves. All take HSE06's electron–phonon coupling with the bands within 26 meV of the edge, uncorrected for the cell's charge, and a point charge's Sommerfeld factor at HSE06's harmonic mean mass. That analysis is by our own code. There is no spin–orbit coupling, dispersion term, vibrational entropy or narrowing of the gap by vibrations.", "lab_check": {"result": "This kind missed most of the marks that were set before it was compared with measurements. Only its levels passed. The figures are HSE06's, mostly for Si, Ge and GaN, and no gate oxide or silicon nitride was checked.", "levels": "Passed in HSE06 and DD-r²SCAN, and missed in the other two. 55 of 57 were found, and missed by 0.13 eV on average (10% of the gap), and by up to 0.67. DD-r²SCAN's missed by 0.13, HISS's by 0.18 and r²SCAN's by 0.28. Differences within a host missed by 0.14 eV, which is 90% of their mean size, though those over 0.2 eV had the right sign in 93% of pairs. The only three in oxides (Ga₂O₃ and ZnO) were all about 0.4 eV too shallow (34 to 71% of their depth). HSE06's gaps of GaN and AlN are 8% too narrow, and the other hybrids' 5 to 16% too wide. Oxides' gaps may be further off.", "relaxation_energies": "Missed. 20 were too large by 0.17 eV on average (53% of the measured mean), as an offset and not a factor, and the other hybrids' were larger still. In GaN about 0.07 eV of that comes from how the measured ones are defined. Changes within a host were good to 28%, and those over 0.1 eV had the right sign in 96% of pairs. Ten phonon energies were 37% too low, largely as they leave out the ions beyond the cell.", "light": "Missed. All 16 energies were too low, by 0.45 eV on average (17%; DD-r²SCAN's missed by 12% and HISS's by 11%) and by up to 1.3 in ZnO, though changes over 0.2 eV within a host all had the right sign. Ten widths in GaN were within 11% on average, but their order was unreliable.", "cross_sections": "Missed badly. 30 of 44 got a value. The 16 that release under three times their relaxation energy were off by a median factor of 10, and by up to 10⁵. The other 14 were off by a median factor of about 6,000, and by up to 10¹⁰ or more, nearly all too low, as were all 7 at attractive centres.", "barriers": "Missed. The cross-sections' own had a value for only 11, which missed by 0.02 eV on average, or as much as their size. Of the 16 classical barriers on the curves, 8 were under 0.1 eV, and the rest were 0.12 to 2.3 eV. So a high barrier or a small cross-section here doesn't show that the real capture is slow."}, "known_error": "A random sample, of 69 levels of 25 defects, was repeated in HSE06 in a cell about twice as large, at one k-point. In gaps over 2 eV the levels moved by 0.3% of the gap on average, the relaxation energies by 1.5% of their mean and the barriers by 5% of theirs. In narrower gaps those were 1.3%, 7% and 27%, the last mostly in a few cases. Cross-sections typically moved under twofold, but at worst by over 10⁵ (in Ge). By the later, fuller set of those repeats, about one in nine distances between the minima, and one in seven Huang–Rhys factors, moved by 10% or more. Searching 26 crossings in all coordinates changed their barriers by about 20% of their mean, and lowered 5 by over 0.1 eV. In a small cell, VASP's HSE06 repeated 172 sums of the two relaxation energies to 0.3% of their mean in the wider gaps, and to 0.5% in the narrower. In one more it ended in another electronic state, and was 55% higher. A barrier that rests on an extended curve is rough. Searching 61 defects again, with three times the random moves, found a lower state at 7 of their 183 stable charges (4%).", "definitions": "Q is the mass-weighted distance along the straight line from the higher charge's minimum (x = 0) to the lower's (x = 1). A charge's relaxation energy is its energy at the other's structure above its own minimum. Its phonon energy is from the cell's curvature along Q about that minimum, and its Huang–Rhys factor counts the phonons in its relaxation. A barrier on the curves is the least classical energy at which the two states meet, with the carrier at its band's edge. Tunnelling or a crossing off the line can make a real activation energy far lower, and a repulsive centre's field adds to it. Marcus's is (released − λ)²/4λ, for the mean relaxation energy λ, where the two are within twofold. A capture is inverted if it releases more than the final charge's relaxation energy. Light's energies are vertical ones, between the level and that band's edge. They're given where they lie in the gap and both charges keep the carrier on the defect, and don't show that it glows. A width is at half height, for a Gaussian. It takes one vibration along the line for all those in the cell, and so is narrower than they would give wherever soft and stiff ones both take part. A cross-section is for direct capture by many phonons alone, into one final structure, and is the coefficient over √(3kT/m), with the density-of-states mass. It leaves out capture through excited or hydrogen-like states, other vibrations, Auger capture and light, so a real one can be far larger. The carrier is taken to be in its band, though many oxides trap holes by themselves. A host's atom between the sites, with an empty site beside it, has sometimes just swung aside by about 1 Å, with its bonds whole. A small v is a vacancy.", "notes_with_values_in_HSE06_unless_they_name_another_method": ["In this host HSE06 traps a hole with no defect, about 0.29 eV from its band's edge. So a defect binds one only by as much as its level is deeper than that.", "Some of these results are doubtful; see the notes after them."], "band_gap_eV": {"HSE06": 5.24, "DD-r²SCAN": 6.03, "HISS": 5.89, "r²SCAN": 4.23}, "level_above_valence_band_eV": {"HSE06": 0.46, "DD-r²SCAN": 0.92, "HISS": 0.94}, "distance_between_the_minima_u½Å": {"HSE06": 4.53, "DD-r²SCAN": 3.74, "HISS": 3.88}, "longest_move_of_an_atom_Å": {"HSE06": 0.36, "DD-r²SCAN": 0.17, "HISS": 0.15}, "part_of_each_relaxation_energy_from_ions_beyond_the_cell_eV": 0.31, "states": [{"charge": 1, "net_spin_μB": 1, "structure_in_HSE06": "One Y lies on a 7-fold site of La, with 7 O at 2.21 to 3.04 Å.", "relaxation_is_a_rough_one_from_an_extended_curve_in": "HSE06 and DD-r²SCAN", "relaxation_energy_eV": {"HSE06": 0.95, "DD-r²SCAN": 1.05, "HISS": 1.12}, "phonon_energy_meV": {"HSE06": 19, "DD-r²SCAN": 22, "HISS": 22}, "Huang_Rhys_factor": {"HSE06": 38.0, "DD-r²SCAN": 39.0, "HISS": 42.0}}, {"charge": 0, "net_spin_μB": 0, "structure_in_HSE06": "One Y lies on a 7-fold site of La, with 7 O at 2.24 to 2.70 Å.", "relaxation_energy_eV": {"HSE06": 1.52, "DD-r²SCAN": 1.15, "HISS": 1.17}, "phonon_energy_meV": {"HSE06": 22, "DD-r²SCAN": 23, "HISS": 22}, "Huang_Rhys_factor": {"HSE06": 60.0, "DD-r²SCAN": 42.0, "HISS": 44.0}}], "electron_capture": {"reaction": "Y_La(+1) + e⁻ → Y_La(0)", "centre": "attractive", "energy_released_eV": {"HSE06": 4.77, "DD-r²SCAN": 5.11, "HISS": 4.95}, "barrier_on_the_curves_eV": {"DD-r²SCAN": "over 2.5", "HISS": "over 2.5"}, "Marcus's_barrier_eV": {"HSE06": "over 2.5", "DD-r²SCAN": "over 2.5", "HISS": "over 2.5"}, "emitted_light_eV": {"HSE06": 3.26, "DD-r²SCAN": 3.97, "HISS": 3.78}, "its_width_at_0_K_eV": {"HSE06": 0.55, "DD-r²SCAN": 0.46, "HISS": 0.46}, "doubts_on_the_cross_section": "In HSE06 the capture releases over three times its relaxation energy, where one vibration gives far too little, and other routes usually take over. An attractive centre often captures much faster through its hydrogen-like states.", "direct_multiphonon_cross_section_at_300_K_cm²": {"HSE06": "under 1e-24"}, "in_HSE06": {"coupling_eV_per_u½Å": 0.0053, "coupling_taken_at": "Y_La(+1)", "Sommerfeld_factor_at_300_K": 6.4}}, "hole_capture": {"reaction": "Y_La(0) + h⁺ → Y_La(+1)", "centre": "neutral", "energy_released_eV": {"HSE06": 0.46, "DD-r²SCAN": 0.92, "HISS": 0.94}, "barrier_rests_on_an_extended_curve_in": "HSE06 and DD-r²SCAN", "barrier_on_the_curves_eV": {"HSE06": 0.09, "DD-r²SCAN": 0.0, "HISS": 0.01}, "Marcus's_barrier_eV": {"HSE06": 0.12, "DD-r²SCAN": 0.01, "HISS": 0.01}, "absorbed_light_that_frees_the_carrier_eV": {"HSE06": 1.98, "DD-r²SCAN": 2.06, "HISS": 2.11}, "direct_multiphonon_cross_section_at_300_K_cm²": {"HSE06": 7.4e-16}, "in_HSE06": {"coupling_eV_per_u½Å": 0.014, "coupling_taken_at": "Y_La(+1)", "Sommerfeld_factor_at_300_K": 1.0, "coefficient_at_300_K_cm³_per_s": 5.8e-09, "cross_section_cm²": {"150 K": 2.6e-16, "450 K": 1.2e-15}, "its_activation_energy_near_300_K_eV": 0.04}}, "agreement_between_methods": {"the_level_lies": {"in the gap's lower half": "HSE06, DD-r²SCAN and HISS"}, "the_lower_barrier_on_the_curves_is": {"the hole's": "HSE06, DD-r²SCAN and HISS"}, "the_electron's_capture_is": {"inverted": "HSE06, DD-r²SCAN and HISS"}, "the_hole's_capture_is": {"not inverted": "HSE06, DD-r²SCAN and HISS"}, "range_of_λ_among_the_hybrids_as_percent_of_its_mean": 12}, "atoms_in_HSE06": {"orbital_that_takes_the_carrier": "By Löwdin's projections at x = 0.5 and one k-point, which can make like atoms differ, it has 56% on O6 (mostly p) and 21% on O3 (mostly p), and 4% on the half of the atoms that is furthest from the defect.", "bonds_and_near_distances_that_change_most_Å_from_+1_to_0": ["O3–O6 2.44 → 3.06", "La5–O6 3.217 → 2.831", "O7–Y1 3.040 → 2.663", "La2–O3 2.725 → 2.449", "O7–La4 2.604 → 2.871", "O6–La1 2.919 → 2.659", "La3–O3 3.404 → 3.645"], "columns": "atom | place at x = 0, in Å from the defect's middle | move to x = 1, in Å | moments at x = 0 and 1, in μB | Bader charges likewise", "nearest_atoms": ["Y1 | 0.00 0.00 0.00 | 0.16 0.04 0.02 | 0.00 0.00 | 2.23 2.23", "O1 | -1.79 1.18 -0.57 | 0.07 -0.04 0.03 | 0.00 0.00 | -1.41 -1.42", "O2 | 0.17 -2.15 -0.54 | -0.01 0.02 -0.01 | 0.00 0.00 | -1.42 -1.42", "O3 | 1.91 1.16 -0.27 | 0.13 -0.02 -0.26 | 0.33 0.00 | -1.23 -1.42", "O4 | 0.14 0.06 -2.27 | 0.02 -0.01 -0.02 | 0.00 0.00 | -1.41 -1.41", "O5 | -1.66 -0.96 1.53 | -0.04 -0.07 0.08 | 0.00 0.00 | -1.48 -1.48", "O6 | 0.34 2.01 1.40 | -0.18 0.21 0.22 | 0.60 0.00 | -1.07 -1.48", "O7 | 2.20 -1.18 1.73 | -0.18 0.15 -0.13 | 0.00 0.00 | -1.47 -1.48", "La1 | -1.82 1.10 3.13 | 0.05 0.07 -0.02 | 0.01 0.00 | 2.13 2.14", "La2 | 2.07 1.18 -2.99 | 0.04 -0.01 0.01 | 0.01 0.00 | 2.14 2.13", "La3 | 2.17 1.11 3.12 | -0.07 0.06 -0.01 | 0.00 0.00 | 2.15 2.14", "La4 | 4.11 -2.25 3.15 | 0.01 0.01 -0.01 | 0.00 0.00 | 2.14 2.13", "La5 | 0.19 4.70 3.16 | -0.03 -0.09 -0.02 | 0.01 0.00 | 2.12 2.13"]}, "curves_in_HSE06": {"columns": "x | Q in u½Å | the cell's energy in eV above its own minimum, of Y_La(+1) | of Y_La(0). Brackets mark a point that the curve leaves out, as one charge's electrons are changing their state there or before it, and a dash one that wasn't obtained.", "points": ["-1.25 | -5.66 | 2.652 | (7.710)", "-1.00 | -4.52 | 1.461 | 5.835", "-0.72 | -3.26 | 0.654 | 4.058", "-0.42 | -1.90 | 0.191 | 2.594", "0.00 | 0.00 | 0.000 | 1.210", "0.25 | 1.13 | 0.053 | 0.665", "0.50 | 2.26 | 0.191 | 0.291", "0.75 | 3.40 | 0.380 | 0.072", "1.00 | 4.53 | (0.465) | 0.000", "1.35 | 6.10 | (0.595) | 0.143", "1.71 | 7.74 | (1.042) | 0.616", "2.05 | 9.30 | (1.826) | 1.431", "2.38 | 10.79 | – | 2.646"]}, "host_crystal": {"primitive_cell_Å": ["3.9352 0.0000 0.0000", "-1.9676 3.4080 0.0000", "0.0000 0.0000 6.1270"], "supercell_matrix": [[2, 4, 0], [2, -2, 0], [-1, -2, -2]], "nearest_image_Å": 13.6, "means_over_directions_in_r²SCAN": {"optical_permittivity": 4.45, "static_permittivity": 26.2, "mean_longitudinal_optical_phonon_meV": 64}, "masses_of_one_band_and_valley_in_HSE06": {"electron": {"density_of_states": 1.0, "harmonic_mean": 1.0}, "hole": {"density_of_states": 2.3, "harmonic_mean": 1.9}}}, "notes_on_the_results": {"notes_with_values_in_HSE06_unless_they_name_another_method": ["In DD-r²SCAN and HISS an atom ended over 0.25 Å from its start, so the values are for another structure than HSE06's.", "In r²SCAN a carrier spread over the cell on relaxing, so there are no values.", "With no defect, this host traps two holes in HSE06 as an O–O bond, and this level is little deeper than that, if at all. "]}, "run_times": ["HSE06 relaxation and search for lower electronic states in our DFT code, 3 runs (120 atoms): 23 to 76 s each on one H100.", "HSE06 in our DFT code: both charges' relaxations, the points of both curves, and the searches for lower electronic states (120 atoms): 186 s on one H100.", "HSE06 relaxation of the perfect supercell, and band edges in the primitive cell, in our DFT code (120 atoms): 19 s on one H200.", "HSE06 electron–phonon couplings with the band edges in our DFT code (120 atoms): 171 s on one H100.", "DD-r²SCAN in our DFT code: both charges' relaxations, the points of both curves, and the searches for lower electronic states (120 atoms): 255 s on one H100.", "DD-r²SCAN relaxation of the perfect supercell, and band edges in the primitive cell, in our DFT code (120 atoms): 19 s on one H200.", "HISS in our DFT code: both charges' relaxations, the points of both curves, and the searches for lower electronic states (120 atoms): 306 s on one H100.", "HISS relaxation of the perfect supercell, and band edges in the primitive cell, in our DFT code (120 atoms): 31 s on one H200.", "r²SCAN in our DFT code: both charges' relaxations, the points of both curves, and the searches for lower electronic states (120 atoms): 793 s on 32 vCPUs (AMD EPYC).", "r²SCAN relaxation of the perfect supercell, and band edges in the primitive cell, in our DFT code (120 atoms): 18 s on 32 vCPUs (AMD EPYC)."]}